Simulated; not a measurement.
{"material": "amorphous SiO₂/largely crystalline HfO₂ with an oxide layer of 50% Cs and 50% Gd", "family": "dipole layers between amorphous silica and largely crystalline hafnia", "design": {"dopant": "Gd", "codopant": "Cs", "share": 50}, "added_cations_1e14_per_cm2": {"Cs": 3.63, "Gd": 3.63}, "method": "Learned potentials made this structure. NEP89 quenched the two films, and PET-MAD relaxed them, and then, with every mass set to 25 u, melted the middle of the stack at 5000 K, held it at 3200 K for 4.5 ps, cooled it to 1400 K in 9 ps and then to 100 K, and relaxed it. r²SCAN in VASP at 420 eV (PAW, Γ point, dipole correction) then relaxed it for up to 12 steps, towards 0.12 eV/Å. Atoms tagged 0 stayed where the potentials put them, and those tagged 2 moved as one body. A threshold shift is the vacuum step of a blank, which is the same stack with a layer of HfO₂, less this stack's. The learned potential is poor for open 4f shells, so it melted Y in place of Gd, and only the DFT relaxation tells the two apart. There Gd is trivalent, with its 4f electrons held in the core, so their levels are left out of the gap. Our DFT code has no PAW file of Eu, Gd or Yb with 4f in the core, so VASP calculated these cells. The undoped ones are our DFT code's.", "check_against_measurements": "This method missed its check: for six elements, differences between mean shifts were 0.32 V off, where 0.25 was allowed and predicting no change gives 0.44. That supports a large change's direction, and not its size. The other quantities are unchecked. No measured shift was compared for Cs. Measured with Gd alone, in other stacks: about −0.35 V from a cap of unknown dose, though +0.11 V without the gate's silicon overlayer (Caraveo-Frescas et al., Applied Physics Letters, 2012).", "limits": "There is no silicon channel, gate metal or fixed charge, and the layer was put at the interface by hand. The potentials have no explicit long-range electrostatics. PET-MAD's energies favour large dipoles more than r²SCAN's do, so it probably exaggerates differences between layers. The slab's free faces can set its gap. The melt's height is fixed by an assumed volume for each oxide, which the added thickness mostly repeats.", "note": "This is one small glass. Its step scatters from glass to glass by 0.6 to 1.2 V, depending on the layer, so only the mean of many is a prediction. A state's shares are of its weight inside VASP's PAW spheres, and another division would give other shares.", "zero_of_the_shifts": "The blank only adds HfO₂ to HfO₂, which should shift nothing, yet its vacuum step lies 0.26 ± 0.05 V from that of the stack with no layer, for an unknown cause. So the zero of these shifts is unsure by about that much, and those from the blank were mostly more negative than the measured ones.", "threshold_shift_of_all_cells_V": {"mean": -1.103, "standard_error": 0.09, "cells": 126, "mean_from_the_stack_with_no_layer": -0.842}, "r2SCAN": {"vacuum_step_hafnia_less_silica_eV": 0.259, "slab_gap_eV": 3.562, "highest_filled_state_shares": {"O": 0.89, "Si": 0.0, "Hf": 0.0, "Gd": 0.11, "Cs": 0.0}, "lowest_empty_state_shares": {"O": 0.47, "Si": 0.53, "Hf": 0.0, "Gd": 0.0, "Cs": 0.0}, "threshold_shift_V": -1.224, "largest_force_left_eV_per_angstrom": 0.098, "dopants": {"Cs": {"effective_coordination_number": 7.12, "oxygen_bond_angstrom": 3.208, "share_of_its_oxygens_on_Si": 0.64, "share_of_its_oxygens_on_Hf": 0.29}, "Gd": {"effective_coordination_number": 4.94, "oxygen_bond_angstrom": 2.259, "share_of_its_oxygens_on_Si": 0.36, "share_of_its_oxygens_on_Hf": 0.5}}, "Si_O_Si_bridges": 45, "oxygens_on_one_Si": 6, "O_O_bonds": 0}, "HSE06_on_that_structure": {"slab_gap_eV": 4.49}, "structure_from_the_learned_potentials": {"cell_angstrom": [10.5, 10.5, 30.0], "elements": "O Si Si Si O O O Si O O O O O O O Si O O Si Si O O Si O O Si O O Si O Si O Si O Si O O O Si O O O O O Si Si O O O Si O O O O Si O O Si O O O O O Si O Si O Si Si Si O O O O Hf O O O Hf Hf O Hf O Hf Hf O O Hf O O O O Hf O O O O Hf Hf O O O Hf O O Hf O O O O Hf O Hf Hf O O Hf Hf Hf O O O O O O O O O Hf O O Hf Hf Hf Hf O O O O Hf O O O O O Gd Cs Gd O Cs O O Cs Gd O O Gd O O Cs", "tags": "0001010110010101001110110111000101111000000100001001010101111010110001011212121111122222121211121222222211212221121212112122121111212212112221111111111111111111", "positions_angstrom": [[7.743, 0.365, 5.689], [9.655, 6.299, 8.308], [7.18, 1.645, 6.565], [7.521, 5.072, 12.843], [1.966, 5.513, 5.892], [2.694, 3.852, 9.862], [10.245, 7.582, 7.523], [1.701, 8.985, 10.308], [1.666, 1.444, 11.242], [6.762, 8.245, 5.495], [7.498, 1.3, 8.143], [0.343, 9.924, 10.466], [8.402, 5.485, 7.658], [8.098, 1.282, 12.269], [0.429, 5.288, 8.23], [9.099, 7.927, 13.137], [3.124, 0.401, 6.916], [3.268, 7.054, 7.654], [0.218, 6.631, 10.895], [2.333, 4.462, 11.343], [6.297, 5.521, 11.785], [9.973, 4.476, 5.938], [4.904, 6.254, 11.407], [2.15, 7.294, 13.536], [5.882, 6.712, 7.482], [9.15, 2.477, 11.931], [4.654, 7.562, 12.321], [7.227, 10.192, 10.278], [1.796, 0.036, 7.786], [5.55, 1.588, 6.365], [4.544, 6.226, 8.24], [1.397, 7.416, 10.127], [3.195, 3.532, 8.332], [9.427, 6.508, 9.891], [1.483, 2.003, 12.774], [9.812, 8.346, 14.529], [10.379, 2.362, 13.003], [1.057, 1.199, 8.68], [6.973, 10.341, 8.691], [4.412, 6.795, 5.356], [4.245, 4.676, 7.858], [9.366, 8.758, 5.504], [4.045, 2.17, 8.441], [3.655, 5.291, 11.761], [7.913, 9.271, 6.084], [8.308, 4.665, 6.26], [7.144, 5.593, 5.457], [2.264, 9.379, 8.831], [2.285, 3.42, 12.585], [2.872, 6.86, 6.076], [5.365, 10.351, 8.333], [4.812, 6.498, 9.807], [7.734, 9.245, 7.733], [2.698, 9.131, 11.589], [6.051, 6.814, 5.871], [9.747, 2.017, 10.463], [7.751, 3.126, 6.234], [7.28, 10.375, 11.934], [10.268, 7.618, 12.065], [8.303, 6.492, 13.17], [7.057, 4.406, 14.174], [1.903, 3.441, 7.32], [8.438, 3.946, 11.941], [0.908, 4.65, 6.797], [0.894, 5.215, 11.316], [3.266, 8.252, 12.882], [0.64, 10.018, 6.815], [0.274, 8.526, 6.324], [4.538, 0.976, 7.483], [0.518, 1.033, 10.193], [1.712, 7.989, 5.686], [8.105, 9.134, 12.604], [0.732, 2.327, 18.972], [2.121, 5.809, 22.823], [9.877, 2.245, 20.487], [10.094, 2.313, 22.616], [0.71, 0.557, 20.926], [2.122, 9.309, 22.826], [4.54, 2.34, 20.527], [4.508, 5.817, 20.502], [5.968, 0.638, 21.029], [9.809, 5.848, 20.454], [5.633, 9.801, 18.902], [3.587, 9.308, 24.223], [6.252, 0.565, 23.121], [7.367, 2.316, 22.824], [4.839, 5.814, 22.639], [6.252, 7.563, 23.122], [3.231, 2.55, 18.86], [4.882, 0.562, 24.596], [5.893, 5.59, 19.082], [7.698, 4.065, 24.64], [9.816, 9.28, 20.435], [0.623, 5.717, 18.906], [5.356, 0.163, 16.022], [7.364, 9.314, 22.826], [5.948, 7.649, 20.79], [3.587, 2.307, 24.223], [8.844, 2.313, 24.204], [10.136, 7.563, 24.571], [7.696, 0.566, 24.639], [10.093, 5.812, 22.616], [3.586, 5.808, 24.221], [4.839, 9.313, 22.64], [0.731, 7.541, 20.857], [1.97, 0.515, 19.034], [2.439, 7.557, 24.64], [8.37, 2.272, 18.945], [2.439, 4.058, 24.639], [4.883, 7.559, 24.597], [1.008, 0.558, 23.104], [8.345, 5.727, 18.856], [1.969, 7.496, 19.074], [1.007, 4.058, 23.102], [0.732, 4.049, 20.986], [2.439, 0.558, 24.644], [7.243, 4.026, 19.442], [8.844, 5.812, 24.204], [1.952, 4.081, 19.4], [3.424, 4.071, 20.855], [10.138, 4.06, 24.572], [8.714, 7.537, 20.604], [10.135, 0.563, 24.572], [4.883, 4.062, 24.598], [8.738, 4.054, 20.772], [4.84, 2.315, 22.64], [3.407, 7.511, 20.694], [3.418, 0.614, 20.554], [4.505, 9.321, 20.529], [3.132, 5.727, 18.913], [2.122, 2.307, 22.826], [7.116, 7.45, 19.062], [1.007, 7.559, 23.102], [8.843, 9.312, 24.204], [7.222, 0.572, 19.432], [7.366, 5.813, 22.825], [8.228, 9.354, 18.932], [5.996, 3.946, 21.023], [7.697, 7.563, 24.638], [6.252, 4.064, 23.122], [10.092, 9.313, 22.616], [2.29, 7.772, 16.924], [8.701, 0.537, 20.805], [5.875, 2.335, 18.903], [3.184, 9.164, 18.975], [1.514, 8.63, 15.147], [5.59, 2.711, 10.926], [4.49, 8.998, 17.085], [6.213, 7.679, 17.332], [9.094, 5.649, 16.04], [2.746, 0.436, 17.181], [3.582, 9.162, 14.222], [4.427, 5.434, 15.149], [4.426, 1.862, 17.084], [5.849, 0.164, 12.568], [2.095, 1.016, 13.838], [4.355, 0.767, 14.121], [4.343, 2.614, 15.188], [0.64, 9.351, 18.894], [8.281, 0.522, 15.408]]}, "structure_after_r2SCAN": {"cell_angstrom": [10.5, 10.5, 30.0], "elements": "O Si Si Si O O O Si O O O O O O O Si O O Si Si O O Si O O Si O O Si O Si O Si O Si O O O Si O O O O O Si Si O O O Si O O O O Si O O Si O O O O O Si O Si O Si Si Si O O O O Hf O O O Hf Hf O Hf O Hf Hf O O Hf O O O O Hf O O O O Hf Hf O O O Hf O O Hf O O O O Hf O Hf Hf O O Hf Hf Hf O O O O O O O O O Hf O O Hf Hf Hf Hf O O O O Hf O O O O O Gd Cs Gd O Cs O O Cs Gd O O Gd O O Cs", "tags": "0001010110010101001110110111000101111000000100001001010101111010110001011212121111122222121211121222222211212221121212112122121111212212112221111111111111111111", "positions_angstrom": [[7.743, 0.365, 5.689], [9.655, 6.299, 8.308], [7.18, 1.645, 6.565], [7.437, 4.994, 12.834], [1.966, 5.513, 5.892], [2.646, 3.828, 9.85], [10.245, 7.582, 7.523], [1.663, 8.995, 10.298], [1.544, 1.454, 11.212], [6.762, 8.245, 5.495], [7.498, 1.3, 8.143], [0.281, 9.903, 10.401], [8.402, 5.485, 7.658], [7.99, 1.211, 12.25], [0.429, 5.288, 8.23], [8.948, 7.87, 13.124], [3.124, 0.401, 6.916], [3.268, 7.054, 7.654], [0.17, 6.637, 10.924], [2.25, 4.408, 11.346], [6.208, 5.48, 11.807], [9.973, 4.476, 5.938], [4.819, 6.194, 11.411], [1.898, 7.311, 13.373], [5.882, 6.712, 7.482], [9.012, 2.424, 11.882], [4.508, 7.5, 12.29], [7.326, 10.117, 10.22], [1.796, 0.036, 7.786], [5.55, 1.588, 6.365], [4.544, 6.226, 8.24], [1.367, 7.419, 10.17], [3.195, 3.532, 8.332], [9.41, 6.498, 9.877], [1.311, 1.96, 12.754], [9.623, 8.338, 14.503], [10.226, 2.371, 12.965], [1.057, 1.199, 8.68], [6.973, 10.341, 8.691], [4.412, 6.795, 5.356], [4.245, 4.676, 7.858], [9.366, 8.758, 5.504], [4.045, 2.17, 8.441], [3.596, 5.197, 11.759], [7.913, 9.271, 6.084], [8.308, 4.665, 6.26], [7.144, 5.593, 5.457], [2.264, 9.379, 8.831], [2.146, 3.362, 12.584], [2.872, 6.86, 6.076], [5.365, 10.351, 8.333], [4.776, 6.458, 9.81], [7.734, 9.245, 7.733], [2.669, 9.193, 11.564], [6.051, 6.814, 5.871], [9.624, 1.957, 10.418], [7.751, 3.126, 6.234], [7.211, 10.3, 11.852], [10.109, 7.635, 12.026], [8.228, 6.4, 13.149], [7.024, 4.265, 14.147], [1.903, 3.441, 7.32], [8.303, 3.889, 11.852], [0.908, 4.65, 6.797], [0.831, 5.204, 11.319], [3.104, 8.176, 12.823], [0.64, 10.018, 6.815], [0.274, 8.526, 6.324], [4.538, 0.976, 7.483], [0.425, 1.017, 10.153], [1.712, 7.989, 5.686], [7.925, 9.046, 12.589], [0.375, 2.101, 18.391], [1.771, 5.558, 22.224], [9.53, 2.002, 19.899], [9.744, 2.063, 22.017], [0.381, 0.307, 20.318], [1.772, 9.059, 22.227], [4.206, 2.087, 19.989], [4.213, 5.55, 19.921], [5.637, 0.396, 20.462], [9.487, 5.588, 19.88], [5.275, 9.638, 18.349], [3.238, 9.058, 23.624], [5.902, 0.315, 22.522], [7.017, 2.066, 22.225], [4.49, 5.564, 22.04], [5.902, 7.313, 22.523], [2.845, 2.232, 18.374], [4.533, 0.312, 23.997], [5.599, 5.342, 18.487], [7.348, 3.815, 24.041], [9.475, 9.03, 19.841], [0.341, 5.464, 18.379], [5.175, 0.076, 15.595], [7.015, 9.064, 22.227], [5.632, 7.396, 20.186], [3.238, 2.057, 23.624], [8.494, 2.063, 23.605], [9.787, 7.313, 23.972], [7.346, 0.316, 24.04], [9.743, 5.562, 22.017], [3.237, 5.558, 23.622], [4.489, 9.063, 22.041], [0.392, 7.317, 20.277], [1.646, 0.255, 18.544], [2.09, 7.307, 24.041], [8.033, 2.014, 18.367], [2.09, 3.808, 24.04], [4.533, 7.309, 23.998], [0.658, 0.308, 22.505], [8.068, 5.446, 18.254], [1.695, 7.229, 18.557], [0.658, 3.808, 22.502], [0.38, 3.794, 20.41], [2.089, 0.308, 24.045], [6.925, 3.776, 18.858], [8.494, 5.562, 23.605], [1.634, 3.822, 18.879], [3.098, 3.817, 20.299], [9.788, 3.81, 23.973], [8.396, 7.272, 19.999], [9.785, 0.313, 23.973], [4.533, 3.812, 23.998], [8.401, 3.798, 20.181], [4.49, 2.065, 22.041], [3.112, 7.239, 20.117], [3.094, 0.365, 20.05], [4.188, 9.077, 19.966], [2.837, 5.438, 18.36], [1.772, 2.057, 22.226], [6.844, 7.144, 18.495], [0.657, 7.309, 22.502], [8.494, 9.062, 23.605], [6.884, 0.326, 18.885], [7.017, 5.563, 22.226], [7.876, 9.111, 18.389], [5.66, 3.724, 20.43], [7.348, 7.312, 24.039], [5.902, 3.814, 22.523], [9.743, 9.063, 22.017], [2.021, 7.516, 16.525], [8.379, 0.293, 20.226], [5.539, 2.116, 18.371], [2.826, 8.963, 18.486], [1.273, 8.868, 15.07], [5.53, 2.72, 10.945], [4.255, 8.792, 16.531], [5.951, 7.476, 16.796], [9.655, 5.195, 15.651], [2.334, 0.124, 16.594], [3.478, 9.031, 14.172], [4.356, 5.34, 15.12], [4.089, 1.676, 16.599], [5.701, 0.072, 12.237], [1.798, 0.839, 13.751], [4.159, 0.621, 13.703], [4.114, 2.516, 14.7], [0.285, 9.133, 18.288], [8.169, 0.418, 15.404]]}, "run_times": ["melt and quench of 2 cells with the learned potential PET-MAD, 64 runs (160 atoms): 2,176 to 5,678 s each on 4 vCPUs (AMD EPYC, Intel Xeon).", "r²SCAN relaxation in VASP, 126 runs (160 atoms): 1,190 to 7,216 s each on 16 vCPUs (AMD EPYC, Intel Xeon).", "HSE06 single point in VASP, 4 runs (160 atoms): 1,273 to 1,780 s each on 16 vCPUs (AMD EPYC, Intel Xeon)."]}